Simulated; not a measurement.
{"formula": "NiPd14Cu", "space_group": "Amm2", "property": "Bader charges", "method": {"name": "r²SCAN, with Bader's analysis of the density", "program": "our DFT code", "known_error": "In our tests on over 100 crystals, our DFT code's and VASP's mean charges of an element differed by 0.01 e in the median, and by about 0.3 e at most, in perchlorates, where our DFT code's match a calculation with all the electrons."}, "notes": ["Sites are numbered by element in the order of the structure's list, and are given only where an element's atoms differ by 0.05 e or more.", "A Bader charge is not an oxidation state: in a salt it's usually smaller, and in an alloy it also counts how the atoms share the space.", "Our own script averages the atoms' charges, and gives any maximum of the density on a bond between two like atoms of a non-metal or metalloid to those atoms.", "Electrons between the atoms, as in an electride, count as an atom's unless the density has a maximum there.", "The remaining notes are on the crystal's structure and ground state.", "r²SCAN can give a metal moments that are too large, or that the real one lacks, and can choose the wrong order."], "structure": {"cell": {"a": 8.969, "b": 5.5, "c": 9.475}, "sites": [["Ni", "2a", 0, 0, 0], ["Pd", "2b", 0.5, 0, 0.1551], ["Pd", "2b", 0.5, 0, 0.6554], ["Pd", "4c", 0.2473, 0, 0.3239], ["Pd", "4c", 0.2476, 0, 0.8236], ["Pd", "4d", 0, 0.2503, 0.2456], ["Pd", "4e", 0.5, 0.2498, 0.4064], ["Pd", "8f", 0.2393, 0.2494, 0.0707], ["Cu", "2a", 0, 0, 0.4916]], "relaxed_in": "r²SCAN", "starting_structure": "a calculated one from the Alexandria database"}, "values": {"mean_charges_e": {"Ni": 0.42, "Pd": -0.05, "Cu": 0.28}, "charges_of_unlike_sites_e": {"Pd1": -0.01, "Pd2": -0.02, "Pd3": -0.03, "Pd4": -0.03, "Pd5": -0.11, "Pd6": -0.01, "Pd7": -0.08}, "mean_basin_volumes_Å3": {"Ni": 11.3, "Pd": 15.1, "Cu": 11.4}}, "ground_state": {"method": "r²SCAN", "program": "our DFT code", "energy_above_hull_meV_per_atom": 26, "magnetic_order": "ferromagnetic"}, "run_times": {"this_property": ["Our DFT code, r²SCAN single point with Bader charges (16 atoms, 1,008 k-points, spin-polarised): 8.7 min on 16 vCPUs (Intel Xeon)."]}}